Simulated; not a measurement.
{"formula": "Cs4U3Mo3O20", "space_group": "P1", "property": "spin–orbit splittings at the band edges", "method": {"name": "r²SCAN with spin–orbit coupling", "program": "dft", "known_error": "In our tests on 11 semiconductors with no atom heavier than tellurium, r²SCAN's split-off energies were typically 5% under the measured ones (in Carrier and Wei, arXiv:cond-mat/0403409), while its gaps are usually too narrow, and its spin splittings have had only one test against measurement (Sakano et al., arXiv:1205.3005)."}, "notes": ["The bands, and so the gap, were made self-consistent with spin–orbit coupling, with no atom moved.", "Coordinates of k are in the reciprocal axes of the conventional cell.", "The remaining notes are on the crystal's structure and ground state.", "Where empty 5f levels set the gap, that in r²SCAN can be far narrower than a hybrid functional's, and we haven't tested it against measurement.", "With spin–orbit coupling a gap in r²SCAN is usually too narrow, so it needn't be nearer the real one than the gap without."], "caution": "Some of these results are doubtful; see the notes after them.", "structure": {"cell": {"a": 7.633, "b": 7.928, "c": 9.792, "alpha": 79.46, "beta": 81.96, "gamma": 87.88}, "sites": [["Cs", "1a", 0, 0, 0], ["Cs", "1a", 0.0064, 0.5317, 0.7733], ["Cs", "1a", 0.2085, 0.4606, 0.2383], ["Cs", "1a", 0.8819, 0.0128, 0.48], ["U", "1a", 0.4981, 0.7667, 0.8788], ["U", "1a", 0.5039, 0.2787, 0.8893], ["U", "1a", 0.5351, 0.5974, 0.5327], ["Mo", "1a", 0.3751, 0.0925, 0.6117], ["Mo", "1a", 0.4361, 0.9431, 0.2331], ["Mo", "1a", 0.7227, 0.4713, 0.1724], ["O", "1a", 0.1501, 0.0977, 0.6688], ["O", "1a", 0.2081, 0.9353, 0.2774], ["O", "1a", 0.2651, 0.7122, 0.9249], ["O", "1a", 0.2712, 0.3235, 0.9421], ["O", "1a", 0.2995, 0.5994, 0.524], ["O", "1a", 0.387, 0.1261, 0.43], ["O", "1a", 0.4188, 0.0375, 0.8454], ["O", "1a", 0.4739, 0.8719, 0.6377], ["O", "1a", 0.4827, 0.7973, 0.114], ["O", "1a", 0.4897, 0.2866, 0.6333], ["O", "1a", 0.5085, 0.1439, 0.1289], ["O", "1a", 0.5221, 0.5465, 0.7619], ["O", "1a", 0.5686, 0.8458, 0.3652], ["O", "1a", 0.5768, 0.4776, 0.3325], ["O", "1a", 0.5969, 0.4878, 0.0239], ["O", "1a", 0.7331, 0.8158, 0.8362], ["O", "1a", 0.7382, 0.2353, 0.846], ["O", "1a", 0.7732, 0.6018, 0.5275], ["O", "1a", 0.8536, 0.2868, 0.1945], ["O", "1a", 0.8693, 0.6388, 0.1403]], "relaxed_in": "r²SCAN", "starting_structure": "a measured one from the Crystallography Open Database"}, "values": {"r²SCAN_gap_without_the_coupling_eV": 2.43, "r²SCAN_gap_with_the_coupling_eV": 2.01, "valence_top_at": "near k = (0.02, −0.1, 0.42)", "conduction_bottom_at": "near k = (−0.04, 0.25, 0.29)", "valence_spin_splitting_meV": 39, "valence_spin_splitting_coefficient_α_eV_Å": 0.23, "conduction_spin_splitting_meV": 32}, "ground_state": {"method": "r²SCAN", "program": "dft", "energy_above_hull_meV_per_atom": 0, "magnetic_order": "none"}, "notes_on_the_results": {"notes": ["r²SCAN's gap with the coupling, 2.01 eV, is well under HSE06's with spin–orbit coupling, 3.70, which can make the spin splittings many times too large.", "Without the coupling, the valence edge at the zone-boundary point k = (0, 0, 0.5) has three levels within 408 meV. With it, the second pair of levels there lies 428 meV lower than the first, and the third 568 meV lower. The closest fit to one threefold level has a split-off energy of 377 meV, with the reverse of the coupling's sign in p orbitals. That doesn't count as a value, since levels so far apart may be unrelated, and fit by chance.", "Without the coupling, the conduction edge isn't a threefold level that lies clear of the other bands, so it gets no split-off energy.", "Spins at the valence edge: the band's two branches lie 39 meV apart. The edge lies 0.095 Å⁻¹ from the zone-boundary point k = (0, 0, 0.5), where time reversal makes them meet, and 10.0 meV higher than the band there. Near that point they part by 2αk, with a linear coefficient α of 0.23 eV Å roughly along [0 1 0] and next to nothing across it. The spins keep mostly to one axis, roughly along [1 −1 3]. Their component along it makes up 100% of their squared length, with each direction of k weighted by its splitting squared. Rashba's pattern makes up 53% of the spins' squared length, with the same weights.", "Spins at the conduction edge: the band's two branches lie 32 meV apart, with their spins roughly along [3 1 −1]. The edge is a valley away from the k-points at which time reversal makes them meet, so it has no linear coefficient. Of such points the band comes nearest to the edge at the zone-boundary point k = (0, 0.5, 0.5), 17 meV higher, near which its branches part by 2αk, with α of 0.15 eV Å roughly along [0 1 0] and next to nothing across it."]}, "run_times": {"this_property": ["r²SCAN+SOC single point with band energies (30 atoms, 18 k-points, with a search for the band edges over many further k-points): 76 min on 16 vCPUs (AMD EPYC)."]}}